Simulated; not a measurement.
{"formula": "ReO3Cl", "space_group": "P2_1/c", "property": "electric field gradients and quadrupole couplings", "method": {"name": "r²SCAN+rVV10", "program": "dft", "known_error": "In our tests on 74 crystals, 83 quadrupole couplings of various elements lay typically 10% from the measured ones, and within 25% four times in five, though small ones can be far off."}, "notes": ["The gradients are for atoms at rest. Vzz is the tensor's principal value of largest size. A coupling is the size of eQVzz/h, for the isotope's tabulated quadrupole moment Q (Stone, IAEA, INDC(NDS)-0833, 2021). A site's number counts its element's sites in the structure's order. The gradients are calculated with harder PAW data than usual, which can change the gradients at elements other than Re by about a tenth.", "Spin–orbit coupling is left out, which can move the gradients at and beside Re. In our tests it moved some heavy elements' by next to nothing, and Bi's in Bi₂Se₃ by over half.", "The remaining notes are on the crystal's structure and ground state.", "In a crystal of molecules, the gap in r²SCAN+rVV10 was typically 35 to 45% narrower than by G₀W₀ in our tests."], "caution": "Some of these results are doubtful; see the notes after them.", "structure": {"cell": {"a": 5.529, "b": 8.774, "c": 8.801, "beta": 123.32}, "sites": [["Re", "4e", 0.074, 0.2255, 0.269], ["O", "4e", 0.0748, 0.1688, 0.4541], ["O", "4e", 0.1982, 0.0925, 0.8095], ["O", "4e", 0.2755, 0.7293, 0.4104], ["Cl", "4e", 0.3509, 0.0677, 0.2306]], "relaxed_in": "r²SCAN+rVV10", "starting_structure": "a calculated one from the Materials Project"}, "values": {"sites": {"Re": {"Vzz_1e21_V_per_m2": -6.12, "asymmetry": 0.72, "Vzz_axis": "at 52° to its shortest bond (to O)", "isotope": "187Re", "quadrupole_coupling_size_MHz": 287, "highest_NQR_line_MHz": 79.6}, "O1": {"Vzz_1e21_V_per_m2": -4.38, "asymmetry": 0.79, "isotope": "17O", "quadrupole_coupling_size_MHz": 2.71, "highest_NQR_line_MHz": 0.743}, "O2": {"Vzz_1e21_V_per_m2": -4.09, "asymmetry": 0.84, "isotope": "17O", "quadrupole_coupling_size_MHz": 2.53, "highest_NQR_line_MHz": 0.687}, "O3": {"Vzz_1e21_V_per_m2": -4.02, "asymmetry": 0.88, "isotope": "17O", "quadrupole_coupling_size_MHz": 2.49, "highest_NQR_line_MHz": 0.672}, "Cl": {"Vzz_1e21_V_per_m2": 17.2, "asymmetry": 0.03, "isotope": "35Cl", "quadrupole_coupling_size_MHz": 34.0, "highest_NQR_line_MHz": 17.0}}}, "ground_state": {"method": "r²SCAN+rVV10", "program": "dft", "energy_above_hull_meV_per_atom": 0, "magnetic_order": "none"}, "notes_on_the_results": {"notes": ["By Löwdin's projections, Re's d orbitals hold 4.68 electrons, and dxy + dx²−y² − (dxz + dyz)/2 − dz² is −0.03, with z along the axis of Vzz. These counts move charge from anions to cations, so they compare only between sites with like neighbours, and to about 0.03 electron. A positive imbalance makes Vzz more positive, but uneven p orbitals, which aren't counted, often outweigh it.", "Where the asymmetry is near 1, Vzz's sign and axis say little."]}, "run_times": {"this_property": ["r²SCAN+rVV10 single point with electric field gradients (20 atoms, 120 k-points, 800 eV cutoff): 41 s on 16 vCPUs (AMD EPYC).", "r²SCAN+rVV10 single point (20 atoms, 120 k-points): 15 s on 16 vCPUs (AMD EPYC).", "Together these used 15 vCPU-minutes."]}}